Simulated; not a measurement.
{"formula": "MgZrMo3O12", "space_group": "Pna2_1", "property": "refractive index and optical absorption", "method": {"name": "r²SCAN by independent particles, moved to HSE06's gap, without excitons, local fields, phonons or spin–orbit coupling", "program": "dft", "known_error": "In our tests on 54 crystals with direct gaps over 1.2 eV, it missed the refractive index measured below the gap by 3% on average, while Abbe numbers were about a quarter too high, and absorption near the edge was often only half the measured."}, "notes": ["The onsets share the error of HSE06's gap. In our tests on 35 oxides of early transition metals to which it gave over 4 eV, HSE06's gap was always wider than the measured one, mostly an edge of absorption, by 1.0 eV on average.", "Coordinates of k are in the reciprocal axes of the conventional cell.", "The remaining notes are on the crystal's structure and ground state.", "In a wide-gap oxide of Ti, V, Nb, Ta, Mo or W, the gap in r²SCAN is typically 0 to 15% below the measured edge of absorption, by our tests."], "structure": {"cell": {"a": 9.634, "b": 9.546, "c": 13.238}, "sites": [["Mg", "4a", 0.0351, 0, -0.0019], ["Zr", "4a", 0.0335, 0.4983, 0.26], ["Mo", "4a", 0.1115, 0.1362, 0.7329], ["Mo", "4a", 0.1285, 0.6574, 0.5224], ["Mo", "4a", 0.2483, 0.2253, 0.388], ["O", "4a", -0.0032, 0.939, 0.144], ["O", "4a", 0.0258, 0.582, 0.6229], ["O", "4a", 0.0726, 0.066, 0.8502], ["O", "4a", 0.0835, 0.3226, 0.7357], ["O", "4a", 0.0812, 0.5804, 0.4042], ["O", "4a", 0.1019, 0.8364, 0.5172], ["O", "4a", 0.1234, 0.1269, 0.4494], ["O", "4a", 0.1254, 0.6119, 0.8304], ["O", "4a", 0.1667, 0.3299, 0.2924], ["O", "4a", 0.1736, 0.8358, 0.9751], ["O", "4a", 0.1967, 0.1276, 0.0442], ["O", "4a", 0.2098, 0.5997, 0.2037]], "relaxed_in": "r²SCAN", "starting_structure": "a measured one from the Crystallography Open Database"}, "values": {"refractive_index_at_long_wavelengths": 1.85, "electronic_permittivity": 3.42, "refractive_index_at_589_nm": 1.9, "refractive_index_at_589_nm_by_polarisation": {"along a": 1.9, "along b": 1.9, "along c": 1.89}, "birefringence_at_long_wavelengths": 0.009, "birefringence_at_589_nm": 0.01, "abbe_number": 26, "onset_of_direct_absorption_at_1_per_μm_eV": 5.03, "onset_above_band_gap_eV": 0.06, "onset_of_direct_absorption_at_10_per_μm_eV": 5.37, "direct_absorption_at_589_nm_per_μm": 0, "efficiency_of_an_ideal_solar_cell_0.5_μm_thick_by_direct_absorption_percent": 0.0}, "ground_state": {"method": "r²SCAN", "program": "dft", "energy_above_hull_meV_per_atom": 0, "magnetic_order": "none"}, "notes_on_the_results": {"notes": ["Every transition is moved up by 1.04 eV, which makes the least direct gap 5.00 eV, as in HSE06. The band gap in HSE06 is 4.98 eV, and without phonons nothing is absorbed between the two.", "The transition across r²SCAN's least direct gap, at a point near k = (0.33, 0.11, 0), is weak: its Kane energy 2|p|²/m is 0.02 eV, as a mean over polarisations (0.04 along a, 0.02 along b and 0.01 along c). Several states lie at each end, and the Kane energy is summed over those at one end. The first transition at that point whose mean Kane energy is 1 eV or more lies 0.73 eV higher.", "The polarisations' onsets lie close together: their spread, from where one reaches 1 per μm to where all do, is 0.05 eV.", "Up to 12 eV, the mean ε₂, smoothed by 0.1 eV, has peaks of 7.1 at 6.2 eV and 3.7 at 10.6 eV."]}, "run_times": {"this_property": ["HSE06 single point with band energies (68 atoms, 4 k-points, bands at 9 k-points): 2.4 min on 32 vCPUs (AMD EPYC).", "r²SCAN single point with independent-particle optics (68 atoms, 3×3×3 k-mesh, 592 bands, k·p interpolation between the k-points): 2.8 min on 16 vCPUs (AMD EPYC).", "r²SCAN single point with independent-particle optics (68 atoms, 3×3×3 k-mesh, 1 k-point for the optics, 209 empty bands): 2.3 min on 16 vCPUs (AMD EPYC).", "Together these used 2.6 vCPU-hours."]}}